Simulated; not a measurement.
{"material": "amorphous As₃₇Sb₂₂Te₄₁", "family": "infrared chalcogenide glasses", "design": {"base": "Te", "second": "Sb", "second_percent": 22, "third": "As", "third_percent": 37, "fourth": null, "fourth_percent": 0}, "nominal_atomic_percent": {"As": 37.0, "Sb": 22.0, "Te": 41.0}, "method": "One cell of this glass, which learned potentials quenched from the melt and DFT then relaxed. One cell's values scatter about the glass's. The melts were cooled under a load, which was chosen to bring six trial glasses near their measured densities. So fast a quench leaves more disorder than a real glass has, and the composition may really crystallise or unmix. VASP then calculated the cells in r²SCAN+rVV10 at one k-point, without spin. A cell counts as relaxed if no force is over 0.15 eV/Å. A learned potential proposes how the ions follow a strain or a field, and directions in which it slides are pinned. That can leave one cell's modulus a fifth too high. The moduli are Voigt's averages, an upper bound. Neighbours are counted within 0.4 Å of the sum of their covalent radii but not across four-membered rings, and their means are over the atoms. The mean bond length averages each kind of bond's median. The formation energy is from the elements' crystals and molecules, whose runs had their own cutoff and k-meshes, with no correction. The electrons' responses are plain r²SCAN's. The spectrum is of independent electrons on a finer mesh, with the empty bands raised by HSE06's shift. Tauc's line is fitted where α is 100,000 to 400,000 per cm. The index is at 1550 nm, from that spectrum alone. The index leaves out the defects' absorption, below the Tauc gap or under 0.25 eV in r²SCAN. A nearly gapless cell's index can be a fifth from the others'.", "check_against_measurements": {"summary": "Against measurements on chalcogenide films and glasses, this method's mean error, and its root-mean-square error in a change, were: density 3% low and 4% (32 cases, and 1 with no value); Young's modulus 14% low and 20% (32 cases); index 7% high and 11% (18 cases); dielectric constant κ 4% high and 24% (8 cases, and 2 with no value); Tauc gap 22% low and 29% (27 cases). Over amorphous materials of all sorts, they were 1% high and 2% for 50 bond lengths, and 1% high and 13% for 53 coordination numbers. Between like materials the Tauc gap did no better than predicting no change. There were too few cases to judge dielectric constant κ. No formation energy or thermal conductivity was compared.", "properties": {"density": {"bar": "met", "least_change_taken_as_resolved": "10%"}, "Young's modulus": {"bar": "missed, with an error in a change of 20%, against a bar of 13% and 44% for predicting no change", "least_change_taken_as_resolved": "22%"}, "refractive index": {"bar": "missed, with an error in a change of 11%, against a bar of 3.5% and 22% for predicting no change", "least_change_taken_as_resolved": "13%"}, "mean bond length": {"bar": "missed, with an error in a change of 2.7% among films, against a bar of 2% and 22% for predicting no change", "least_change_taken_as_resolved": "4%"}, "mean coordination number": {"bar": "missed, with an error in a change of 13% (15% among films), against a bar of 10% and 69% for predicting no change", "least_change_taken_as_resolved": "17%"}}, "failed": {"Tauc gap, between like materials": "an error in a change of 29%, against a bar of 9% and 24% for predicting no change"}}, "atoms_in_the_cell": {"As": 38, "Sb": 22, "Te": 42}, "density_g_per_cm3": 5.588, "youngs_modulus_gpa": 20.462, "mean_coordination": 2.667, "mean_bond_length_angstrom": 2.709, "formation_energy_ev_per_atom": 0.061, "refractive_index": 4.551, "tauc_gap_ev": 0.764, "bulk_modulus_gpa": 17.772, "shear_modulus_gpa": 7.821, "hse06_gap_between_levels_at_gamma_ev": 0.932, "failures": ["It gave no response to a field. The electrons didn't reach self-consistency."], "structure_from_the_learned_potential": {"cubic_cell_side_angstrom": 14.658, "positions_angstrom": {"As": [[12.56, 2.096, 4.104], [4.074, 9.898, 12.532], [5.437, 6.303, 12.465], [4.327, 3.189, 7.247], [13.529, 3.135, 10.314], [10.132, 6.618, 7.892], [3.226, 8.702, 14.503], [12.499, 14.383, 9.444], [12.267, 0.181, 2.564], [0.941, 7.933, 2.257], [13.01, 1.421, 7.692], [12.324, 4.839, 5.651], [11.845, 8.181, 2.937], [0.741, 10.697, 6.034], [11.692, 1.198, 12.85], [4.396, 10.958, 7.108], [3.21, 6.395, 13.614], [13.773, 4.484, 12.342], [5.257, 8.31, 1.219], [13.967, 7.778, 4.138], [10.655, 8.5, 9.326], [2.568, 12.433, 6.317], [3.252, 5.406, 7.23], [14.501, 9.651, 12.764], [10.149, 7.828, 4.724], [10.264, 5.345, 4.356], [6.514, 5.84, 5.256], [13.241, 4.719, 1.978], [13.653, 0.907, 11.318], [4.314, 12.112, 13.661], [14.232, 5.394, 4.152], [12.271, 7.062, 6.717], [1.216, 3.561, 9.663], [6.634, 3.993, 6.926], [13.932, 10.619, 8.04], [11.54, 0.664, 5.881], [11.915, 3.545, 13.668], [11.136, 5.959, 2.119]], "Sb": [[8.178, 0.831, 3.565], [2.564, 8.967, 7.1], [0.72, 4.506, 7.205], [9.341, 10.879, 1.192], [8.705, 7.974, 11.075], [8.749, 0.059, 7.989], [4.095, 1.097, 13.338], [9.421, 10.519, 8.091], [4.78, 14.506, 7.747], [5.109, 7.612, 8.848], [14.601, 10.46, 2.612], [12.618, 6.684, 11.183], [3.818, 5.791, 4.659], [1.248, 14.24, 2.655], [14.111, 12.194, 13.566], [7.001, 10.276, 4.177], [1.832, 9.919, 10.981], [9.623, 4.472, 12.561], [7.714, 0.036, 13.993], [9.815, 10.215, 12.477], [1.774, 3.522, 1.061], [0.437, 0.093, 6.725]], "Te": [[0.56, 2.087, 4.534], [11.805, 11.265, 6.635], [1.609, 11.902, 0.854], [4.372, 3.916, 10.632], [6.19, 10.856, 1.416], [2.285, 7.173, 10.735], [6.951, 13.472, 6.144], [2.511, 13.61, 12.369], [9.534, 1.591, 11.37], [9.573, 2.359, 6.468], [14.35, 6.553, 0.413], [4.183, 2.091, 4.811], [10.884, 7.125, 13.407], [7.076, 7.559, 14.123], [6.657, 5.1, 9.351], [1.887, 1.113, 9.073], [6.587, 12.586, 12.414], [6.668, 9.691, 9.985], [6.434, 14.039, 1.818], [4.123, 12.244, 9.377], [3.429, 12.514, 3.907], [14.36, 6.909, 8.355], [10.963, 4.864, 9.66], [1.991, 2.95, 12.919], [6.638, 1.13, 9.494], [10.103, 13.271, 14.503], [0.046, 12.854, 9.285], [6.947, 7.985, 6.702], [12.491, 10.577, 0.693], [12.448, 10.7, 11.367], [8.19, 4.505, 0.582], [3.553, 8.618, 4.455], [9.547, 12.204, 10.369], [13.96, 0.834, 0.689], [6.157, 3.823, 13.019], [13.588, 13.109, 4.146], [8.176, 7.993, 2.961], [3.943, 5.329, 1.333], [6.446, 3.086, 3.544], [3.56, 1.297, 1.47], [9.66, 2.236, 1.524], [9.4, 11.825, 3.868]]}}, "structure_relaxed_by_dft": {"cubic_cell_side_angstrom": 14.789, "positions_angstrom": {"As": [[12.621, 2.146, 4.093], [4.088, 9.957, 12.666], [5.612, 6.29, 12.674], [4.519, 3.27, 7.4], [13.724, 3.129, 10.297], [10.217, 6.565, 7.967], [3.258, 8.721, 14.669], [12.572, 14.527, 9.486], [12.247, 0.283, 2.466], [0.824, 8.087, 2.361], [13.084, 1.443, 7.715], [12.425, 4.796, 5.671], [12.095, 8.279, 3.258], [0.643, 10.734, 6.011], [11.883, 1.234, 12.841], [4.301, 11.047, 7.119], [3.337, 6.42, 13.777], [13.942, 4.501, 12.353], [5.291, 8.378, 1.258], [14.227, 7.676, 4.348], [10.751, 8.558, 9.293], [2.346, 12.501, 6.578], [3.348, 5.448, 7.352], [14.666, 9.783, 12.828], [10.299, 7.876, 4.938], [10.363, 5.418, 4.365], [6.646, 5.929, 5.328], [13.235, 4.784, 2.032], [13.861, 0.906, 11.318], [4.239, 12.163, 13.84], [14.362, 5.282, 4.194], [12.395, 6.98, 6.83], [1.331, 3.44, 9.702], [6.798, 4.175, 7.116], [13.887, 10.65, 7.98], [11.6, 0.695, 5.874], [12.047, 3.606, 13.649], [11.26, 6.196, 2.19]], "Sb": [[8.248, 1.002, 3.467], [2.455, 9.041, 7.127], [0.844, 4.482, 7.274], [9.617, 11.142, 1.066], [8.856, 8.029, 11.092], [9.005, 0.213, 8.297], [3.948, 1.084, 13.574], [9.377, 10.536, 8.094], [5.11, 14.474, 7.64], [5.124, 7.762, 8.805], [14.203, 10.483, 2.648], [12.846, 6.777, 11.296], [3.945, 5.83, 4.79], [1.104, 14.341, 2.72], [14.424, 12.294, 13.804], [7.305, 10.511, 4.134], [1.902, 10.023, 11.063], [9.756, 4.589, 12.515], [7.723, 0.046, 14.146], [9.993, 10.265, 12.485], [1.671, 3.545, 1.124], [0.354, 0.041, 6.795]], "Te": [[0.471, 2.028, 4.568], [11.757, 11.296, 6.594], [1.503, 11.783, 1.145], [4.444, 4.012, 10.788], [6.072, 10.935, 1.563], [2.355, 7.279, 10.795], [7.414, 13.449, 6.384], [2.416, 13.657, 12.56], [9.669, 1.585, 11.429], [9.661, 2.406, 6.568], [14.522, 6.498, 0.517], [4.424, 2.093, 4.986], [11.077, 7.091, 13.51], [7.142, 7.767, 14.271], [6.636, 5.299, 9.549], [2.085, 1.077, 8.914], [6.491, 12.755, 12.591], [6.74, 9.705, 10.133], [6.484, 14.156, 1.839], [4.388, 12.338, 9.413], [3.361, 13.077, 4.275], [14.525, 6.805, 8.488], [11.123, 4.926, 9.815], [1.852, 2.944, 13.12], [6.675, 1.201, 9.495], [10.226, 13.51, 14.423], [14.693, 12.871, 9.255], [7.045, 8.088, 6.742], [12.465, 10.464, 0.407], [12.614, 10.77, 11.377], [8.241, 4.737, 0.599], [3.521, 8.632, 4.557], [9.548, 12.217, 10.398], [14.033, 0.871, 0.659], [6.28, 3.802, 13.275], [13.446, 13.318, 4.088], [8.49, 8.199, 2.982], [3.88, 5.341, 1.357], [6.468, 3.201, 3.453], [3.459, 1.293, 1.576], [9.632, 2.364, 1.348], [9.644, 12.116, 3.724]]}}, "run_times": ["melt and quench on a learned NEP in LAMMPS, and an anneal on PET-MAD-S 1.6, 6 runs (98 to 102 atoms): 681 to 878 s each on 4 vCPUs (AMD EPYC, Intel Xeon).", "r²SCAN+rVV10 relaxation in VASP, 6 runs (98 to 102 atoms): 730 to 2,977 s each on 16 vCPUs (AMD EPYC, Intel Xeon).", "r²SCAN response to a field in VASP (98 atoms): 2,263 s on 16 vCPUs (Intel Xeon).", "r²SCAN+rVV10 elastic constants in VASP, 6 runs (98 to 102 atoms): 974 to 1,740 s each on 16 vCPUs (AMD EPYC, Intel Xeon).", "HSE06 levels in VASP, 4 runs (98 to 102 atoms): 134 to 435 s each on 16 vCPUs (AMD EPYC, Intel Xeon).", "r²SCAN optical spectrum in VASP, 4 runs (98 to 102 atoms): 407 to 727 s each on 16 vCPUs (AMD EPYC, Intel Xeon).", "r²SCAN response to a field in VASP, with no result, 3 runs: 140 to 8,031 s each on 16 vCPUs (AMD EPYC, Intel Xeon)."]}